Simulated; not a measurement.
{"formula": "Fe2AlSi", "space_group": "P4/mmm", "property": "magnetic moments under pressure", "method": {"name": "r²SCAN, from cells of slightly less and more volume with the shape and atoms relaxed, at 0 K", "program": "dft", "known_error": "In our tests of r²SCAN on three strongly magnetic metals, the net moment's fall with pressure was within 12% of the measured one in two of them, but three times too small in YFe₂, and in 29 crystals whose d ln m/d ln V was 1 or more, another meta-GGA found no magnetic order in half, and typically differed by a factor of two in the rest."}, "notes": ["The remaining notes are on the crystal's structure and ground state.", "r²SCAN puts the magnetic metals Cr, Fe and Co too low in energy beside many of their compounds, so one that has been made can seem unstable, most of all where that element is among its competing phases."], "caution": "The crystal's structure or ground state is in some doubt; see the notes after the results.", "values": {"log_moment_slope_with_log_volume": 1.34, "hydrostatic_bulk_modulus_GPa": 237}, "structure": {"cell": {"a": 3.92, "c": 2.787}, "sites": [["Fe", "2e", 0, 0.5, 0.5], ["Al", "1a", 0, 0, 0], ["Si", "1c", 0.5, 0.5, 0]], "relaxed_in": "r²SCAN", "starting_structure": "a calculated one from the Alexandria database"}, "ground_state": {"method": "r²SCAN", "program": "dft", "energy_above_hull_meV_per_atom": 44, "magnetic_order": "ferromagnetic", "kind_of_order_is_decided_in_this_method": false}, "notes_on_the_results": {"notes": ["With 2% less and more volume (steps of 0.02 in ln V), and the shape and atoms relaxed, in the same magnetic order, the pressure changes by +4.95 and −4.54 GPa, which is a bulk modulus of 237 GPa. Each 1% of volume changes a by 0.33% and c by 0.35%.", "The integral of the spin density's size, which is 0.12 μB per atom, changes by −2.77% when squeezed and by +2.59% when stretched, so d ln m/d ln V is 1.34. The net moment changes by −0.008 and +0.007 μB per formula unit.", "The remaining notes are on the crystal's structure and ground state.", "Another structure of this formula, one from OQMD in space group Pm-3m, lies 16 meV per atom below the crystal.", "The magnetic order is undecided, since the lowest states are too close to rank with confidence. DFT often gives a metal weak moments that the real one lacks, so this one's may not be real."]}, "run_times": {"this_property": ["r²SCAN relaxation in a fixed cell, 5 runs (4 atoms, 4,608 k-points, spin-polarised, 1 step): 10 to 19 s each on 16 vCPUs (Intel Xeon), summing to 78 s."]}}